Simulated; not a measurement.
{"material": "amorphous Ge₃₁Sb₁₁Te₅₈", "nominal_atomic_percent": {"Ge": 31.0, "Sb": 11.0, "Te": 58.0}, "how_its_cells_were_made": "A learned potential (a NEP) cooled 6 melts of about 100 atoms (starting temperature 1200 K) at 0.7 to 2.1 K/ps, under 0.3 GPa, and another, PET-MAD, annealed them. VASP, in r²SCAN+rVV10 without spin, then relaxed each glass's atoms and volume at 0 K. The melts were cooled under a load, which was chosen to bring six trial glasses near their measured densities. So fast a quench leaves more disorder than a real glass has, and the composition may really crystallise or unmix.", "cell": "Number 6 of 6. One cell's values scatter about the glass's.", "atoms_in_the_cell": {"Ge": 32, "Sb": 12, "Te": 60}, "structure": {"method": "A learned potential's quench, last relaxed in r²SCAN+rVV10 by our DFT code.", "cubic_cell_side_angstrom": 14.952, "positions_angstrom": {"Ge": [[1.59, 11.93, 13.5], [13.7, 13.22, 10.69], [9.4, 5.55, 2.7], [12.06, 10.12, 9.56], [7.05, 5.89, 12.22], [5.93, 2.67, 2.46], [2.8, 7.35, 6.23], [13.27, 7.52, 6.25], [3.32, 14.49, 0.37], [13.23, 3.68, 13.57], [11.31, 3.3, 4.7], [9.37, 0.77, 10.19], [10.64, 8.51, 1.65], [4.56, 10.54, 6.29], [0.4, 9.79, 12.91], [4.06, 3.69, 13.87], [11.77, 1.34, 1.08], [3.15, 0.38, 4.0], [4.68, 9.99, 0.72], [0.38, 2.56, 3.64], [0.99, 1.42, 12.82], [11.18, 12.41, 2.57], [0.65, 2.86, 10.57], [9.23, 0.79, 1.45], [9.98, 8.23, 10.65], [9.9, 13.18, 7.25], [13.73, 9.87, 2.75], [11.64, 0.72, 4.51], [13.14, 3.66, 8.24], [8.83, 8.95, 14.51], [0.65, 9.79, 8.59], [11.7, 9.62, 5.52]], "Sb": [[5.99, 2.53, 10.02], [1.25, 6.01, 12.66], [7.45, 12.93, 14.29], [9.01, 4.79, 7.53], [3.04, 3.1, 7.12], [8.63, 2.43, 13.46], [0.54, 6.98, 1.57], [7.0, 7.63, 5.2], [6.21, 9.77, 11.6], [6.23, 13.41, 3.41], [5.33, 14.07, 7.65], [3.03, 11.1, 9.6]], "Te": [[4.23, 11.85, 13.72], [7.29, 0.32, 12.03], [3.67, 1.12, 12.98], [12.93, 7.4, 3.27], [5.48, 1.17, 4.91], [4.28, 5.04, 11.5], [13.79, 4.11, 5.64], [9.71, 9.96, 3.77], [1.5, 13.19, 11.14], [9.82, 6.92, 13.01], [0.62, 13.73, 0.06], [13.64, 4.74, 11.24], [6.29, 0.29, 1.0], [3.44, 1.14, 9.1], [3.43, 12.82, 3.21], [0.78, 3.65, 14.53], [12.35, 14.25, 6.57], [0.65, 9.09, 5.98], [1.22, 0.91, 5.7], [10.12, 13.54, 14.85], [14.15, 1.28, 9.06], [11.51, 5.05, 0.12], [1.61, 5.05, 4.08], [3.09, 6.81, 0.11], [4.33, 8.7, 8.16], [10.16, 10.45, 7.49], [12.83, 3.55, 2.11], [13.87, 11.83, 8.33], [7.42, 7.74, 9.97], [10.17, 13.16, 9.9], [9.36, 14.4, 3.87], [14.13, 7.66, 14.02], [9.91, 6.36, 5.29], [2.61, 1.79, 1.88], [2.32, 8.62, 11.6], [6.82, 11.85, 6.09], [13.09, 10.89, 12.1], [6.01, 4.97, 5.59], [12.3, 10.44, 0.63], [13.18, 11.7, 4.6], [8.62, 3.92, 11.01], [6.71, 4.08, 14.75], [4.24, 8.81, 4.32], [2.72, 12.31, 6.96], [5.24, 4.9, 8.33], [13.7, 7.98, 9.19], [6.2, 8.17, 14.11], [8.47, 3.08, 3.36], [7.02, 11.12, 1.63], [5.68, 12.7, 10.09], [10.91, 6.31, 9.01], [10.72, 2.53, 7.45], [12.45, 1.2, 13.45], [3.95, 5.58, 2.61], [7.58, 1.06, 8.04], [1.28, 9.65, 2.07], [8.72, 10.81, 12.42], [1.27, 4.71, 8.65], [7.1, 7.0, 2.47], [13.22, 14.64, 2.6]]}}, "density": {"method": "The volume that VASP's r²SCAN+rVV10 gave after the learned potential's quench.", "known_error": "It was about 4% under the measured density in 32 chalcogenide glasses and films.", "g_per_cm3": 5.68}, "thermal_conductivity": {"method": "Calculated by the harmonic theory of Allen and Feldman, in r²SCAN+rVV10 without spin, by our plane-wave PAW DFT code. That relaxed the cell's atoms again at its volume, to 0.003 eV/Å, and found its force constants by perturbation theory, at 300 eV and Γ. They were interpolated to 4×4×4 wavevectors. The long-ranged forces of the Born charges are left out in this cell, where the filled and empty levels at that k-point, which may be a defect's, lie within 0.5 eV, and the levels there are smeared by 0.05 eV. A mode's diffusivity sums its couplings to the others by the heat flux, and we gave that sum's delta function a Gaussian's standard deviation of 0.29 meV, which is four spacings of the lower half of the modes. The modes have Bose–Einstein statistics, and the structure is frozen at every temperature. Anharmonicity, the long free paths of sound waves, any electrons' heat and a film's interfaces are left out.", "known_error": "It usually reads low, and it failed its check on changes. For about 35 chalcogenide glasses and films at room temperature, it gave a median of about 0.75 of the measured value, and 0.6 to 1.15 for eight in ten. Most bulk selenides read about 0.7, as did Ge₂Sb₂Te₅, the best-measured film, while one laboratory's films and two Te-rich glasses mostly read high. It followed the changes among bulk Ge–Ga–Se glasses, but among like tellurides it did worse than assuming none. Other temperatures are unchecked, and many such glasses soften or crystallise below 600 K.", "cautions": ["Some of these results are doubtful; see the notes after them."], "at_300_k_w_per_m_k": 0.169, "along_x_y_and_z_at_300_k_w_per_m_k": [0.16, 0.165, 0.181], "by_temperature_w_per_m_k": {"100 K": 0.158, "150 K": 0.164, "200 K": 0.167, "250 K": 0.168, "300 K": 0.169, "400 K": 0.169, "500 K": 0.17, "600 K": 0.17}, "notes_on_the_results": {"cautions": ["In this cell, some interpolated modes away from Γ are imaginary, and are left out."]}}, "notes_on_the_results": {"remarks": ["4 of the 6 melts showed Bragg peaks at first, and ended amorphous only when cooled again, faster."]}, "run_times": ["r²SCAN+rVV10 relaxation, perturbation theory and Allen–Feldman sums in our DFT code (104 atoms): 3,242 s on 16 vCPUs (AMD EPYC)."]}